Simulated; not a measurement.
{"formula": "CsCuCdS2", "space_group": "Cmme", "property": "spin–orbit splittings at the band edges", "method": {"name": "r²SCAN with spin–orbit coupling", "program": "dft", "known_error": "In our tests on 11 semiconductors with no atom heavier than tellurium, r²SCAN's split-off energies were typically 5% under the measured ones (in Carrier and Wei, arXiv:cond-mat/0403409), while its gaps are usually too narrow, and its spin splittings have had only one test against measurement (Sakano et al., arXiv:1205.3005)."}, "notes": ["The bands, and so the gap, were made self-consistent with spin–orbit coupling, with no atom moved.", "The crystal has an inversion, which with time reversal keeps every level twofold, so no band's spins are split.", "Coordinates of k are in the reciprocal axes of the conventional cell.", "The remaining notes are on the crystal's structure and ground state.", "r²SCAN+rVV10 puts Cu's and Ag's filled d levels too high, so such a compound's gap is typically 0.6 to 1.1 eV too narrow, and can close."], "values": {"r²SCAN_gap_without_the_coupling_eV": 2.47, "r²SCAN_gap_with_the_coupling_eV": 2.46, "valence_top_at": "zone-boundary point k = (0, 0, 0.5)", "conduction_bottom_at": "Γ", "valence_spin_splitting_meV": 0, "valence_spin_splitting_coefficient_α_eV_Å": 0, "conduction_spin_splitting_meV": 0, "conduction_spin_splitting_coefficient_α_eV_Å": 0}, "structure": {"cell": {"a": 6.429, "b": 14.149, "c": 5.778}, "sites": [["Cs", "4g", 0, 0.25, 0.2408], ["Cu", "4c", 0, 0, 0], ["Cd", "4b", 0.25, 0, 0.5], ["S", "8m", 0, 0.1059, 0.7353]], "relaxed_in": "r²SCAN+rVV10", "starting_structure": "a calculated one, made by putting other elements into a structure from the Materials Project or the Crystallography Open Database and relaxing it with the learned potential PET-OMat"}, "ground_state": {"method": "r²SCAN+rVV10", "program": "dft", "energy_above_hull_meV_per_atom": 2, "magnetic_order": "none"}, "notes_on_the_results": {"notes": ["Without the coupling, neither edge is a threefold level that lies clear of the other bands, so no split-off energy is given."]}, "run_times": {"this_property": ["r²SCAN single point, 2 runs (10 atoms): 14 s (36 k-points) and 15 s (160 k-points) on 4 vCPUs (Intel Xeon).", "r²SCAN single point with band energies, 2 runs (10 atoms, 36 k-points): 8 s (bands at 19 k-points) and 15 s (bands at 63 k-points) on 4 vCPUs (Intel Xeon).", "r²SCAN+SOC single point with band energies (10 atoms, 36 k-points, with a search for the band edges over many further k-points): 13 s on 16 vCPUs (Intel Xeon).", "Together these used 6.9 vCPU-minutes."]}}